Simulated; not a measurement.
{"formula": "K2AgSbBr6", "space_group": "P2_1/c", "property": "electric field gradients and quadrupole couplings", "method": {"name": "r²SCAN+rVV10", "program": "dft", "known_error": "In our tests on 74 crystals, 83 quadrupole couplings of various elements lay typically 10% from the measured ones, and within 25% four times in five, though small ones can be far off."}, "notes": ["The gradients are for atoms at rest. Vzz is the tensor's principal value of largest size. A coupling is the size of eQVzz/h, for the isotope's tabulated quadrupole moment Q (Stone, IAEA, INDC(NDS)-0833, 2021). A site's number counts its element's sites in the structure's order.", "Spin–orbit coupling is left out, which can move the gradients at and beside Sb. In our tests it moved some heavy elements' by next to nothing, and Bi's in Bi₂Se₃ by over half.", "The remaining notes are on the crystal's structure and ground state.", "r²SCAN+rVV10 puts Cu's and Ag's filled d levels too high, so such a compound's gap is typically 1 to 2 eV too narrow, and can close."], "caution": "The crystal's structure or ground state is in some doubt; see the notes after the results.", "values": {"sites": {"K": {"Vzz_1e21_V_per_m2": -0.6, "asymmetry": 0.22, "isotope": "39K", "quadrupole_coupling_size_MHz": 0.879, "highest_NQR_line_MHz": 0.443}, "Ag": {"Vzz_1e21_V_per_m2": 1.41, "asymmetry": 0.71}, "Sb": {"Vzz_1e21_V_per_m2": 1.16, "asymmetry": 0.47, "isotope": "121Sb", "quadrupole_coupling_size_MHz": 15.2, "highest_NQR_line_MHz": 4.38}, "Br1": {"Vzz_1e21_V_per_m2": 26.4, "asymmetry": 0.07, "Vzz_axis": "towards a neighbouring Sb", "isotope": "79Br", "quadrupole_coupling_size_MHz": 197, "highest_NQR_line_MHz": 98.7}, "Br2": {"Vzz_1e21_V_per_m2": 27.8, "asymmetry": 0.03, "Vzz_axis": "towards a neighbouring Sb", "isotope": "79Br", "quadrupole_coupling_size_MHz": 207, "highest_NQR_line_MHz": 104}, "Br3": {"Vzz_1e21_V_per_m2": 27.8, "asymmetry": 0.23, "Vzz_axis": "towards a neighbouring Sb", "isotope": "79Br", "quadrupole_coupling_size_MHz": 208, "highest_NQR_line_MHz": 105}}}, "structure": {"cell": {"a": 7.343, "b": 7.926, "c": 12.903, "beta": 123.78}, "sites": [["K", "4e", 0.2129, 0.0913, 0.7483], ["Ag", "2a", 0, 0, 0], ["Sb", "2d", 0.5, 0, 0.5], ["Br", "4e", 0.1339, 0.1893, 0.4488], ["Br", "4e", 0.2691, 0.6945, 0.4511], ["Br", "4e", 0.355, 0.0191, 0.2483]], "relaxed_in": "r²SCAN+rVV10", "starting_structure": "a calculated one from the Alexandria database"}, "ground_state": {"method": "r²SCAN+rVV10", "program": "dft", "energy_above_hull_meV_per_atom": 0, "magnetic_order": "none"}, "notes_on_the_results": {"notes": ["By Löwdin's projections, Br1's p orbital along the axis of Vzz holds 1.66 electrons, and the two across it 1.93 each on average; Br2's p orbital along the axis of Vzz holds 1.66 electrons, and the two across it 1.93 each on average; Br3's p orbital along the axis of Vzz holds 1.65 electrons, and the two across it 1.93 each on average. These counts move charge from anions to cations, so they compare only between sites with like neighbours, and to about 0.03 electron. In our tests such counts followed large changes of a gradient, but not always those of about 10%.", "The remaining notes are on the crystal's structure and ground state.", "Learned potentials relaxed some other structures of this formula and put them higher, and DFT didn't calculate them, so one may still be lower."]}, "run_times": {"this_property": ["r²SCAN+rVV10 single point with electric field gradients (20 atoms, 72 k-points): 27 s on 16 vCPUs (Intel Xeon).", "r²SCAN+rVV10 single point (20 atoms, 72 k-points): 30 s on 16 vCPUs (Intel Xeon).", "Together these used 15 vCPU-minutes."]}}